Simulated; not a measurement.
{"formula": "Sr2Pt3AuAl4", "space_group": "P-4m2", "property": "Bader charges", "method": {"name": "r²SCAN, with Bader's analysis of the density", "program": "our DFT code", "known_error": "In our tests on over 100 crystals, our DFT code's and VASP's mean charges of an element differed by 0.01 e in the median, and by about 0.3 e at most, in perchlorates, where our DFT code's match a calculation with all the electrons."}, "notes": ["Sites are numbered by element in the order of the structure's list, and are given only where an element's atoms differ by 0.05 e or more.", "A Bader charge is not an oxidation state: in a salt it's usually smaller, and in an alloy it also counts how the atoms share the space.", "Our own script averages the atoms' charges, and gives any maximum of the density on a bond between two like atoms of a non-metal or metalloid to those atoms.", "Electrons between the atoms, as in an electride, count as an atom's unless the density has a maximum there.", "The values leave out spin–orbit coupling."], "values": {"mean_charges_e": {"Sr": 1.42, "Pt": -2.71, "Au": -1.69, "Al": 1.75}, "charges_of_unlike_sites_e": {"Pt1": -2.01, "Pt2": -3.07}, "mean_basin_volumes_Å3": {"Sr": 17.9, "Pt": 34.7, "Au": 28.2, "Al": 8.4}}, "structure": {"cell": {"a": 4.462, "c": 10.115}, "sites": [["Sr", "2g", 0, 0.5, 0.2469], ["Pt", "1a", 0, 0, 0], ["Pt", "2g", 0, 0.5, 0.6257], ["Au", "1b", 0.5, 0.5, 0], ["Al", "1c", 0.5, 0.5, 0.5], ["Al", "1d", 0, 0, 0.5], ["Al", "2g", 0, 0.5, 0.8754]], "relaxed_in": "r²SCAN", "starting_structure": "a calculated one from the Alexandria database"}, "ground_state": {"method": "r²SCAN", "program": "our DFT code", "energy_above_hull_meV_per_atom": 45, "magnetic_order": "none"}, "run_times": {"this_property": ["Our DFT code, r²SCAN single point with Bader charges (10 atoms, 432 k-points): 45 s on 4 vCPUs (AMD EPYC)."]}}